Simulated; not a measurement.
{"series": "A molecule breaks one of a surface atom's bonds (the proton's relay: H₂O; the surface: β-Si₃N₄(0001) with 6.0 Cl and 6.0 NH per nm²; the site: 1; the bond: to *NH (a back bond); the atom's end groups: Cl; the atom's bonds to the solid: 3)", "what_changes": "the etchant", "about": "These values are gathered from the members' own records, and the series may have further members that aren't given here. A pair of members is compared in the methods that have both. The methods disagree on it if two put it in opposite orders, each by more than any stated margin, and it's otherwise too close to tell if one is within that margin. Signs are counted likewise. A percentage is null where the mean size is within the margin. Agreement between methods doesn't show that they're right.", "quantities": [{"quantity": "the barrier from the lowest earlier minimum on the surface to the saddle, in eV", "methods_and_checks": [{"for": ["HCl"], "about": "Plane-wave PAW DFT on slabs in VASP 6.6.1, with no zero-point terms. A learned potential proposed the structures, r²SCAN+rVV10 converged them, and any other method is a single point on those. Where 17 saddles from the same search were set against experiments, mostly for small molecules on silicon and metals, r²SCAN+rVV10's energy from the gas was off by 0.38 eV on average (70% of their mean size), and too low in 16. Against seven measured activation energies of eliminations from silanes, halodisilanes and germanes in the gas, r²SCAN+rVV10 with zero-point terms was off by 0.18 eV on average (8%), and missed our mark on the changes between like reactions (0.28 eV off, or about 100% of their mean size). On those molecules ωB97M-V (7%) and CCSD(T) (5%) met our marks. The highest step of one atom's removal didn't predict the measured activation energies of eight whole etches of Si and SiO₂, and missed our mark. Three of those, all by halogens or their atoms, had a stage for which no path to a stable product was found, and the other five were off by 0.8 eV on average (about 80%). These checks, and any counts of repeated searches, are from calculations in our DFT code, another code. The quickest 26 of 28 steps that were searched afresh in both codes had the same sort of outcome, though in one a search found only a part of the path. Their r²SCAN+rVV10 barriers and other energies differed by a mean 0.018 eV (under 2%), and by at most 0.05 eV but for two reaction energies (0.13 and 0.28 eV), whose searches probably found different products. The other 2 weren't compared. RPBE has no dispersion term, so can put a state that dispersion binds, as it does a large adsorbed molecule, far too high. The methods' agreement is therefore also counted without it. A value “on a cluster” is a hybrid's on the slab, corrected to the named method on a cluster that is cut from it, and so isn't independent of that hybrid's."}, {"for": ["HF"], "about": "Plane-wave PAW DFT on slabs in VASP 6.6.1, with no zero-point terms. A learned potential proposed the structures, r²SCAN+rVV10 converged them, and any other method is a single point on those. Where 17 saddles from the same search were set against experiments, mostly for small molecules on silicon and metals, r²SCAN+rVV10's energy from the gas was off by 0.38 eV on average (70% of their mean size), and too low in 16. Against seven measured activation energies of eliminations from silanes, halodisilanes and germanes in the gas, r²SCAN+rVV10 with zero-point terms was off by 0.18 eV on average (8%), and missed our mark on the changes between like reactions (0.28 eV off, or about 100% of their mean size). On those molecules ωB97M-V (7%) and CCSD(T) (5%) met our marks. The highest step of one atom's removal didn't predict the measured activation energies of eight whole etches of Si and SiO₂, and missed our mark. Three of those, all by halogens or their atoms, had a stage for which no path to a stable product was found, and the other five were off by 0.8 eV on average (about 80%). These checks, and any counts of repeated searches, are from calculations in our DFT code, another code. The quickest 26 of 28 steps that were searched afresh in both codes had the same sort of outcome, though in one a search found only a part of the path. Their r²SCAN+rVV10 barriers and other energies differed by a mean 0.018 eV (under 2%), and by at most 0.05 eV but for two reaction energies (0.13 and 0.28 eV), whose searches probably found different products. The other 2 weren't compared. RPBE has no dispersion term, so can put a state that dispersion binds, as it does a large adsorbed molecule, far too high. The methods' agreement is therefore also counted without it."}], "members": [{"member": "HCl", "note": "Its own record lists a doubt. The bond may stay as a dative one, so this is an addition across it.", "r²SCAN+rVV10": 2.02, "CCSD(T) on a cluster": 2.2, "HSE06-D3(BJ)": 2.12, "rev-vdW-DF2": 1.97, "RPBE": 3.03, "ωB97M-V on a cluster": 2.08}, {"member": "HF", "note": "Its own record lists a doubt. Its path passes a lower adduct in which the bond stays as a dative one (intermediate 3, 0.85 eV below the product in r²SCAN+rVV10 with the relay still bound, and perhaps far less without it), and like steps that are written as additions stop at that adduct. A proton is held on the way by the surface's own N, so the surface helps this path as a base or a relay would. At the path's end the reacting Si also has a dative bond to a neighbouring N. ", "r²SCAN+rVV10": 1.91, "HSE06-D3(BJ)": 2.12, "rev-vdW-DF2": 1.93, "RPBE": 2.94}], "agreement": {"margin": 0.03, "all methods but CCSD(T) on a cluster and RPBE and ωB97M-V on a cluster": {"on_each_member's_sign": {"agree": 2, "disagree": 0}, "on_each_pair's_order": {"agree": 0, "disagree": 0, "too_close_to_tell": 1}}, "all methods": {"on_each_member's_sign": {"agree": 2, "disagree": 0}, "on_each_pair's_order": {"agree": 0, "disagree": 0, "too_close_to_tell": 1}}, "HSE06-D3(BJ) against r²SCAN+rVV10": {"on_each_member's_sign": {"agree": 2, "disagree": 0}, "on_each_pair's_order": {"agree": 0, "disagree": 0, "too_close_to_tell": 1}, "mean_difference": 0.155, "mean_absolute_difference_as_percent_of_the_mean_size": 7.9, "mean_absolute_difference_in_changes_between_members_as_percent_of_their_mean_size": 100.0}, "rev-vdW-DF2 against r²SCAN+rVV10": {"on_each_member's_sign": {"agree": 2, "disagree": 0}, "on_each_pair's_order": {"agree": 1, "disagree": 0}, "mean_difference": -0.015, "mean_absolute_difference_as_percent_of_the_mean_size": 1.8, "mean_absolute_difference_in_changes_between_members_as_percent_of_their_mean_size": 63.6}, "RPBE against r²SCAN+rVV10": {"on_each_member's_sign": {"agree": 2, "disagree": 0}, "on_each_pair's_order": {"agree": 1, "disagree": 0}, "mean_difference": 1.02, "mean_absolute_difference_as_percent_of_the_mean_size": 51.9, "mean_absolute_difference_in_changes_between_members_as_percent_of_their_mean_size": 18.2}}}, {"quantity": "the largest rise on the whole way from the reactants to the products, any desorption included, in eV", "methods_and_checks": [{"for": ["HCl"], "about": "Plane-wave PAW DFT on slabs in VASP 6.6.1, with no zero-point terms. A learned potential proposed the structures, r²SCAN+rVV10 converged them, and any other method is a single point on those. Where 17 saddles from the same search were set against experiments, mostly for small molecules on silicon and metals, r²SCAN+rVV10's energy from the gas was off by 0.38 eV on average (70% of their mean size), and too low in 16. Against seven measured activation energies of eliminations from silanes, halodisilanes and germanes in the gas, r²SCAN+rVV10 with zero-point terms was off by 0.18 eV on average (8%), and missed our mark on the changes between like reactions (0.28 eV off, or about 100% of their mean size). On those molecules ωB97M-V (7%) and CCSD(T) (5%) met our marks. The highest step of one atom's removal didn't predict the measured activation energies of eight whole etches of Si and SiO₂, and missed our mark. Three of those, all by halogens or their atoms, had a stage for which no path to a stable product was found, and the other five were off by 0.8 eV on average (about 80%). These checks, and any counts of repeated searches, are from calculations in our DFT code, another code. The quickest 26 of 28 steps that were searched afresh in both codes had the same sort of outcome, though in one a search found only a part of the path. Their r²SCAN+rVV10 barriers and other energies differed by a mean 0.018 eV (under 2%), and by at most 0.05 eV but for two reaction energies (0.13 and 0.28 eV), whose searches probably found different products. The other 2 weren't compared. RPBE has no dispersion term, so can put a state that dispersion binds, as it does a large adsorbed molecule, far too high. The methods' agreement is therefore also counted without it. A value “on a cluster” is a hybrid's on the slab, corrected to the named method on a cluster that is cut from it, and so isn't independent of that hybrid's."}, {"for": ["HF"], "about": "Plane-wave PAW DFT on slabs in VASP 6.6.1, with no zero-point terms. A learned potential proposed the structures, r²SCAN+rVV10 converged them, and any other method is a single point on those. Where 17 saddles from the same search were set against experiments, mostly for small molecules on silicon and metals, r²SCAN+rVV10's energy from the gas was off by 0.38 eV on average (70% of their mean size), and too low in 16. Against seven measured activation energies of eliminations from silanes, halodisilanes and germanes in the gas, r²SCAN+rVV10 with zero-point terms was off by 0.18 eV on average (8%), and missed our mark on the changes between like reactions (0.28 eV off, or about 100% of their mean size). On those molecules ωB97M-V (7%) and CCSD(T) (5%) met our marks. The highest step of one atom's removal didn't predict the measured activation energies of eight whole etches of Si and SiO₂, and missed our mark. Three of those, all by halogens or their atoms, had a stage for which no path to a stable product was found, and the other five were off by 0.8 eV on average (about 80%). These checks, and any counts of repeated searches, are from calculations in our DFT code, another code. The quickest 26 of 28 steps that were searched afresh in both codes had the same sort of outcome, though in one a search found only a part of the path. Their r²SCAN+rVV10 barriers and other energies differed by a mean 0.018 eV (under 2%), and by at most 0.05 eV but for two reaction energies (0.13 and 0.28 eV), whose searches probably found different products. The other 2 weren't compared. RPBE has no dispersion term, so can put a state that dispersion binds, as it does a large adsorbed molecule, far too high. The methods' agreement is therefore also counted without it."}], "members": [{"member": "HCl", "note": "Its own record lists a doubt. The bond may stay as a dative one, so this is an addition across it. It includes the relay's own desorption.", "r²SCAN+rVV10": 2.37, "CCSD(T) on a cluster": 2.37, "HSE06-D3(BJ)": 2.31, "rev-vdW-DF2": 2.21, "RPBE": 3.05, "ωB97M-V on a cluster": 2.33}, {"member": "HF", "note": "Its own record lists a doubt. Its path passes a lower adduct in which the bond stays as a dative one (intermediate 3, 0.85 eV below the product in r²SCAN+rVV10 with the relay still bound, and perhaps far less without it), and like steps that are written as additions stop at that adduct. It includes the relay's own desorption. A proton is held on the way by the surface's own N, so the surface helps this path as a base or a relay would. At the path's end the reacting Si also has a dative bond to a neighbouring N. ", "r²SCAN+rVV10": 2.05, "HSE06-D3(BJ)": 2.12, "rev-vdW-DF2": 1.93, "RPBE": 2.94}], "agreement": {"margin": 0.03, "all methods but CCSD(T) on a cluster and RPBE and ωB97M-V on a cluster": {"on_each_member's_sign": {"agree": 2, "disagree": 0}, "on_each_pair's_order": {"agree": 1, "disagree": 0}}, "all methods": {"on_each_member's_sign": {"agree": 2, "disagree": 0}, "on_each_pair's_order": {"agree": 1, "disagree": 0}}, "HSE06-D3(BJ) against r²SCAN+rVV10": {"on_each_member's_sign": {"agree": 2, "disagree": 0}, "on_each_pair's_order": {"agree": 1, "disagree": 0}, "mean_difference": 0.005, "mean_absolute_difference_as_percent_of_the_mean_size": 2.9, "mean_absolute_difference_in_changes_between_members_as_percent_of_their_mean_size": 40.6}, "rev-vdW-DF2 against r²SCAN+rVV10": {"on_each_member's_sign": {"agree": 2, "disagree": 0}, "on_each_pair's_order": {"agree": 1, "disagree": 0}, "mean_difference": -0.14, "mean_absolute_difference_as_percent_of_the_mean_size": 6.3, "mean_absolute_difference_in_changes_between_members_as_percent_of_their_mean_size": 12.5}, "RPBE against r²SCAN+rVV10": {"on_each_member's_sign": {"agree": 2, "disagree": 0}, "on_each_pair's_order": {"agree": 1, "disagree": 0}, "mean_difference": 0.785, "mean_absolute_difference_as_percent_of_the_mean_size": 35.5, "mean_absolute_difference_in_changes_between_members_as_percent_of_their_mean_size": 65.6}}}, {"quantity": "the saddle's energy from the gas, in eV", "methods_and_checks": [{"for": ["HCl"], "about": "Plane-wave PAW DFT on slabs in VASP 6.6.1, with no zero-point terms. A learned potential proposed the structures, r²SCAN+rVV10 converged them, and any other method is a single point on those. Where 17 saddles from the same search were set against experiments, mostly for small molecules on silicon and metals, r²SCAN+rVV10's energy from the gas was off by 0.38 eV on average (70% of their mean size), and too low in 16. Against seven measured activation energies of eliminations from silanes, halodisilanes and germanes in the gas, r²SCAN+rVV10 with zero-point terms was off by 0.18 eV on average (8%), and missed our mark on the changes between like reactions (0.28 eV off, or about 100% of their mean size). On those molecules ωB97M-V (7%) and CCSD(T) (5%) met our marks. The highest step of one atom's removal didn't predict the measured activation energies of eight whole etches of Si and SiO₂, and missed our mark. Three of those, all by halogens or their atoms, had a stage for which no path to a stable product was found, and the other five were off by 0.8 eV on average (about 80%). These checks, and any counts of repeated searches, are from calculations in our DFT code, another code. The quickest 26 of 28 steps that were searched afresh in both codes had the same sort of outcome, though in one a search found only a part of the path. Their r²SCAN+rVV10 barriers and other energies differed by a mean 0.018 eV (under 2%), and by at most 0.05 eV but for two reaction energies (0.13 and 0.28 eV), whose searches probably found different products. The other 2 weren't compared. RPBE has no dispersion term, so can put a state that dispersion binds, as it does a large adsorbed molecule, far too high. The methods' agreement is therefore also counted without it. A value “on a cluster” is a hybrid's on the slab, corrected to the named method on a cluster that is cut from it, and so isn't independent of that hybrid's."}, {"for": ["HF"], "about": "Plane-wave PAW DFT on slabs in VASP 6.6.1, with no zero-point terms. A learned potential proposed the structures, r²SCAN+rVV10 converged them, and any other method is a single point on those. Where 17 saddles from the same search were set against experiments, mostly for small molecules on silicon and metals, r²SCAN+rVV10's energy from the gas was off by 0.38 eV on average (70% of their mean size), and too low in 16. Against seven measured activation energies of eliminations from silanes, halodisilanes and germanes in the gas, r²SCAN+rVV10 with zero-point terms was off by 0.18 eV on average (8%), and missed our mark on the changes between like reactions (0.28 eV off, or about 100% of their mean size). On those molecules ωB97M-V (7%) and CCSD(T) (5%) met our marks. The highest step of one atom's removal didn't predict the measured activation energies of eight whole etches of Si and SiO₂, and missed our mark. Three of those, all by halogens or their atoms, had a stage for which no path to a stable product was found, and the other five were off by 0.8 eV on average (about 80%). These checks, and any counts of repeated searches, are from calculations in our DFT code, another code. The quickest 26 of 28 steps that were searched afresh in both codes had the same sort of outcome, though in one a search found only a part of the path. Their r²SCAN+rVV10 barriers and other energies differed by a mean 0.018 eV (under 2%), and by at most 0.05 eV but for two reaction energies (0.13 and 0.28 eV), whose searches probably found different products. The other 2 weren't compared. RPBE has no dispersion term, so can put a state that dispersion binds, as it does a large adsorbed molecule, far too high. The methods' agreement is therefore also counted without it."}], "members": [{"member": "HCl", "note": "Its own record lists a doubt. The bond may stay as a dative one, so this is an addition across it.", "r²SCAN+rVV10": 1.41, "CCSD(T) on a cluster": 1.71, "HSE06-D3(BJ)": 1.53, "rev-vdW-DF2": 1.41, "RPBE": 2.93, "ωB97M-V on a cluster": 1.55}, {"member": "HF", "note": "Its own record lists a doubt. Its path passes a lower adduct in which the bond stays as a dative one (intermediate 3, 0.85 eV below the product in r²SCAN+rVV10 with the relay still bound, and perhaps far less without it), and like steps that are written as additions stop at that adduct. A proton is held on the way by the surface's own N, so the surface helps this path as a base or a relay would. At the path's end the reacting Si also has a dative bond to a neighbouring N. ", "r²SCAN+rVV10": 1.16, "HSE06-D3(BJ)": 1.45, "rev-vdW-DF2": 1.27, "RPBE": 2.7}], "agreement": {"margin": 0.03, "all methods but CCSD(T) on a cluster and RPBE and ωB97M-V on a cluster": {"on_each_member's_sign": {"agree": 2, "disagree": 0}, "on_each_pair's_order": {"agree": 1, "disagree": 0}}, "all methods": {"on_each_member's_sign": {"agree": 2, "disagree": 0}, "on_each_pair's_order": {"agree": 1, "disagree": 0}}, "HSE06-D3(BJ) against r²SCAN+rVV10": {"on_each_member's_sign": {"agree": 2, "disagree": 0}, "on_each_pair's_order": {"agree": 1, "disagree": 0}, "mean_difference": 0.205, "mean_absolute_difference_as_percent_of_the_mean_size": 16.0, "mean_absolute_difference_in_changes_between_members_as_percent_of_their_mean_size": 68.0}, "rev-vdW-DF2 against r²SCAN+rVV10": {"on_each_member's_sign": {"agree": 2, "disagree": 0}, "on_each_pair's_order": {"agree": 1, "disagree": 0}, "mean_difference": 0.055, "mean_absolute_difference_as_percent_of_the_mean_size": 4.3, "mean_absolute_difference_in_changes_between_members_as_percent_of_their_mean_size": 44.0}, "RPBE against r²SCAN+rVV10": {"on_each_member's_sign": {"agree": 2, "disagree": 0}, "on_each_pair's_order": {"agree": 1, "disagree": 0}, "mean_difference": 1.53, "mean_absolute_difference_as_percent_of_the_mean_size": 119.1, "mean_absolute_difference_in_changes_between_members_as_percent_of_their_mean_size": 8.0}}}, {"quantity": "the adsorption energy, in eV", "methods_and_checks": [{"for": ["HCl"], "about": "Plane-wave PAW DFT on slabs in VASP 6.6.1, with no zero-point terms. A learned potential proposed the structures, r²SCAN+rVV10 converged them, and any other method is a single point on those. Where 17 saddles from the same search were set against experiments, mostly for small molecules on silicon and metals, r²SCAN+rVV10's energy from the gas was off by 0.38 eV on average (70% of their mean size), and too low in 16. Against seven measured activation energies of eliminations from silanes, halodisilanes and germanes in the gas, r²SCAN+rVV10 with zero-point terms was off by 0.18 eV on average (8%), and missed our mark on the changes between like reactions (0.28 eV off, or about 100% of their mean size). On those molecules ωB97M-V (7%) and CCSD(T) (5%) met our marks. The highest step of one atom's removal didn't predict the measured activation energies of eight whole etches of Si and SiO₂, and missed our mark. Three of those, all by halogens or their atoms, had a stage for which no path to a stable product was found, and the other five were off by 0.8 eV on average (about 80%). These checks, and any counts of repeated searches, are from calculations in our DFT code, another code. The quickest 26 of 28 steps that were searched afresh in both codes had the same sort of outcome, though in one a search found only a part of the path. Their r²SCAN+rVV10 barriers and other energies differed by a mean 0.018 eV (under 2%), and by at most 0.05 eV but for two reaction energies (0.13 and 0.28 eV), whose searches probably found different products. The other 2 weren't compared. RPBE has no dispersion term, so can put a state that dispersion binds, as it does a large adsorbed molecule, far too high. The methods' agreement is therefore also counted without it. A value “on a cluster” is a hybrid's on the slab, corrected to the named method on a cluster that is cut from it, and so isn't independent of that hybrid's."}, {"for": ["HF"], "about": "Plane-wave PAW DFT on slabs in VASP 6.6.1, with no zero-point terms. A learned potential proposed the structures, r²SCAN+rVV10 converged them, and any other method is a single point on those. Where 17 saddles from the same search were set against experiments, mostly for small molecules on silicon and metals, r²SCAN+rVV10's energy from the gas was off by 0.38 eV on average (70% of their mean size), and too low in 16. Against seven measured activation energies of eliminations from silanes, halodisilanes and germanes in the gas, r²SCAN+rVV10 with zero-point terms was off by 0.18 eV on average (8%), and missed our mark on the changes between like reactions (0.28 eV off, or about 100% of their mean size). On those molecules ωB97M-V (7%) and CCSD(T) (5%) met our marks. The highest step of one atom's removal didn't predict the measured activation energies of eight whole etches of Si and SiO₂, and missed our mark. Three of those, all by halogens or their atoms, had a stage for which no path to a stable product was found, and the other five were off by 0.8 eV on average (about 80%). These checks, and any counts of repeated searches, are from calculations in our DFT code, another code. The quickest 26 of 28 steps that were searched afresh in both codes had the same sort of outcome, though in one a search found only a part of the path. Their r²SCAN+rVV10 barriers and other energies differed by a mean 0.018 eV (under 2%), and by at most 0.05 eV but for two reaction energies (0.13 and 0.28 eV), whose searches probably found different products. The other 2 weren't compared. RPBE has no dispersion term, so can put a state that dispersion binds, as it does a large adsorbed molecule, far too high. The methods' agreement is therefore also counted without it."}], "members": [{"member": "HCl", "note": "Its own record lists a doubt. The bond may stay as a dative one, so this is an addition across it.", "r²SCAN+rVV10": -0.61, "CCSD(T) on a cluster": -0.5, "HSE06-D3(BJ)": -0.59, "rev-vdW-DF2": -0.56, "RPBE": -0.1, "ωB97M-V on a cluster": -0.53}, {"member": "HF", "note": "Its own record lists a doubt. Its path passes a lower adduct in which the bond stays as a dative one (intermediate 3, 0.85 eV below the product in r²SCAN+rVV10 with the relay still bound, and perhaps far less without it), and like steps that are written as additions stop at that adduct.", "r²SCAN+rVV10": -0.75, "HSE06-D3(BJ)": -0.67, "rev-vdW-DF2": -0.67, "RPBE": -0.25}], "agreement": {"margin": 0.03, "all methods but CCSD(T) on a cluster and RPBE and ωB97M-V on a cluster": {"on_each_member's_sign": {"agree": 2, "disagree": 0}, "on_each_pair's_order": {"agree": 1, "disagree": 0}}, "all methods": {"on_each_member's_sign": {"agree": 2, "disagree": 0}, "on_each_pair's_order": {"agree": 1, "disagree": 0}}, "HSE06-D3(BJ) against r²SCAN+rVV10": {"on_each_member's_sign": {"agree": 2, "disagree": 0}, "on_each_pair's_order": {"agree": 1, "disagree": 0}, "mean_difference": 0.05, "mean_absolute_difference_as_percent_of_the_mean_size": 7.4, "mean_absolute_difference_in_changes_between_members_as_percent_of_their_mean_size": 42.9}, "rev-vdW-DF2 against r²SCAN+rVV10": {"on_each_member's_sign": {"agree": 2, "disagree": 0}, "on_each_pair's_order": {"agree": 1, "disagree": 0}, "mean_difference": 0.065, "mean_absolute_difference_as_percent_of_the_mean_size": 9.6, "mean_absolute_difference_in_changes_between_members_as_percent_of_their_mean_size": 21.4}, "RPBE against r²SCAN+rVV10": {"on_each_member's_sign": {"agree": 2, "disagree": 0}, "on_each_pair's_order": {"agree": 1, "disagree": 0}, "mean_difference": 0.505, "mean_absolute_difference_as_percent_of_the_mean_size": 74.3, "mean_absolute_difference_in_changes_between_members_as_percent_of_their_mean_size": 7.1}}}, {"quantity": "the reaction energy, in eV", "methods_and_checks": [{"for": ["HCl"], "about": "Plane-wave PAW DFT on slabs in VASP 6.6.1, with no zero-point terms. A learned potential proposed the structures, r²SCAN+rVV10 converged them, and any other method is a single point on those. Where 17 saddles from the same search were set against experiments, mostly for small molecules on silicon and metals, r²SCAN+rVV10's energy from the gas was off by 0.38 eV on average (70% of their mean size), and too low in 16. Against seven measured activation energies of eliminations from silanes, halodisilanes and germanes in the gas, r²SCAN+rVV10 with zero-point terms was off by 0.18 eV on average (8%), and missed our mark on the changes between like reactions (0.28 eV off, or about 100% of their mean size). On those molecules ωB97M-V (7%) and CCSD(T) (5%) met our marks. The highest step of one atom's removal didn't predict the measured activation energies of eight whole etches of Si and SiO₂, and missed our mark. Three of those, all by halogens or their atoms, had a stage for which no path to a stable product was found, and the other five were off by 0.8 eV on average (about 80%). These checks, and any counts of repeated searches, are from calculations in our DFT code, another code. The quickest 26 of 28 steps that were searched afresh in both codes had the same sort of outcome, though in one a search found only a part of the path. Their r²SCAN+rVV10 barriers and other energies differed by a mean 0.018 eV (under 2%), and by at most 0.05 eV but for two reaction energies (0.13 and 0.28 eV), whose searches probably found different products. The other 2 weren't compared. RPBE has no dispersion term, so can put a state that dispersion binds, as it does a large adsorbed molecule, far too high. The methods' agreement is therefore also counted without it. A value “on a cluster” is a hybrid's on the slab, corrected to the named method on a cluster that is cut from it, and so isn't independent of that hybrid's."}, {"for": ["HF"], "about": "Plane-wave PAW DFT on slabs in VASP 6.6.1, with no zero-point terms. A learned potential proposed the structures, r²SCAN+rVV10 converged them, and any other method is a single point on those. Where 17 saddles from the same search were set against experiments, mostly for small molecules on silicon and metals, r²SCAN+rVV10's energy from the gas was off by 0.38 eV on average (70% of their mean size), and too low in 16. Against seven measured activation energies of eliminations from silanes, halodisilanes and germanes in the gas, r²SCAN+rVV10 with zero-point terms was off by 0.18 eV on average (8%), and missed our mark on the changes between like reactions (0.28 eV off, or about 100% of their mean size). On those molecules ωB97M-V (7%) and CCSD(T) (5%) met our marks. The highest step of one atom's removal didn't predict the measured activation energies of eight whole etches of Si and SiO₂, and missed our mark. Three of those, all by halogens or their atoms, had a stage for which no path to a stable product was found, and the other five were off by 0.8 eV on average (about 80%). These checks, and any counts of repeated searches, are from calculations in our DFT code, another code. The quickest 26 of 28 steps that were searched afresh in both codes had the same sort of outcome, though in one a search found only a part of the path. Their r²SCAN+rVV10 barriers and other energies differed by a mean 0.018 eV (under 2%), and by at most 0.05 eV but for two reaction energies (0.13 and 0.28 eV), whose searches probably found different products. The other 2 weren't compared. RPBE has no dispersion term, so can put a state that dispersion binds, as it does a large adsorbed molecule, far too high. The methods' agreement is therefore also counted without it."}], "members": [{"member": "HCl", "note": "Its own record lists a doubt. The bond may stay as a dative one, so this is an addition across it.", "r²SCAN+rVV10": 1.76, "CCSD(T) on a cluster": 1.87, "HSE06-D3(BJ)": 1.72, "rev-vdW-DF2": 1.65, "RPBE": 2.46, "ωB97M-V on a cluster": 1.8}, {"member": "HF", "note": "Its own record lists a doubt. Its path passes a lower adduct in which the bond stays as a dative one (intermediate 3, 0.85 eV below the product in r²SCAN+rVV10 with the relay still bound, and perhaps far less without it), and like steps that are written as additions stop at that adduct.", "r²SCAN+rVV10": 1.3, "HSE06-D3(BJ)": 1.44, "rev-vdW-DF2": 1.24, "RPBE": 1.77}], "agreement": {"margin": 0.03, "all methods but CCSD(T) on a cluster and RPBE and ωB97M-V on a cluster": {"on_each_member's_sign": {"agree": 2, "disagree": 0}, "on_each_pair's_order": {"agree": 1, "disagree": 0}}, "all methods": {"on_each_member's_sign": {"agree": 2, "disagree": 0}, "on_each_pair's_order": {"agree": 1, "disagree": 0}}, "HSE06-D3(BJ) against r²SCAN+rVV10": {"on_each_member's_sign": {"agree": 2, "disagree": 0}, "on_each_pair's_order": {"agree": 1, "disagree": 0}, "mean_difference": 0.05, "mean_absolute_difference_as_percent_of_the_mean_size": 5.9, "mean_absolute_difference_in_changes_between_members_as_percent_of_their_mean_size": 39.1}, "rev-vdW-DF2 against r²SCAN+rVV10": {"on_each_member's_sign": {"agree": 2, "disagree": 0}, "on_each_pair's_order": {"agree": 1, "disagree": 0}, "mean_difference": -0.085, "mean_absolute_difference_as_percent_of_the_mean_size": 5.6, "mean_absolute_difference_in_changes_between_members_as_percent_of_their_mean_size": 10.9}, "RPBE against r²SCAN+rVV10": {"on_each_member's_sign": {"agree": 2, "disagree": 0}, "on_each_pair's_order": {"agree": 1, "disagree": 0}, "mean_difference": 0.585, "mean_absolute_difference_as_percent_of_the_mean_size": 38.2, "mean_absolute_difference_in_changes_between_members_as_percent_of_their_mean_size": 50.0}}}]}